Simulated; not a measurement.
{"formula": "Zn(HSeO3)2·2H2O", "space_group": "P2_1/c", "property": "Bader charges", "method": {"name": "r²SCAN+rVV10, with Bader's analysis of the density", "program": "our DFT code", "known_error": "In our tests on over 100 crystals, our DFT code's and VASP's mean charges of an element differed by 0.01 e in the median, and by about 0.3 e at most, in perchlorates, where our DFT code's match a calculation with all the electrons."}, "notes": ["Sites are numbered by element in the order of the structure's list, and are given only where an element's atoms differ by 0.05 e or more.", "A Bader charge is not an oxidation state: in a salt it's usually smaller, and in an alloy it also counts how the atoms share the space.", "Our own script averages the atoms' charges, and gives any maximum of the density on a bond between two like atoms of a non-metal or metalloid to those atoms.", "The remaining notes are on the crystal's structure and ground state.", "The gap in r²SCAN+rVV10 is typically 20 to 30% too narrow, by our tests."], "structure": {"cell": {"a": 7.065, "b": 6.8, "c": 8.376, "beta": 120.75}, "sites": [["Zn", "2a", 0, 0, 0], ["H", "4e", 0.1121, 0.2152, 0.3725], ["H", "4e", 0.2028, 0.1602, 0.5825], ["H", "4e", 0.495, 0.5279, 0.2634], ["Se", "4e", 0.3344, 0.7354, 0.3899], ["O", "4e", 0.0811, 0.679, 0.3454], ["O", "4e", 0.1963, 0.2332, 0.0016], ["O", "4e", 0.2891, 0.5682, 0.7534], ["O", "4e", 0.3455, 0.5441, 0.2455]], "relaxed_in": "r²SCAN+rVV10", "starting_structure": "a measured one from the Crystallography Open Database"}, "values": {"mean_charges_e": {"Zn": 1.44, "H": 0.64, "Se": 2.08, "O": -1.18}, "charges_of_unlike_sites_e": {"O1": -1.15, "O2": -1.25, "O3": -1.15, "O4": -1.17}, "mean_basin_volumes_Å3": {"Zn": 8.8, "H": 1.7, "Se": 15.2, "O": 15.4}}, "ground_state": {"method": "r²SCAN+rVV10", "program": "our DFT code", "energy_above_hull_meV_per_atom": 0, "magnetic_order": "none"}, "notes_on_the_results": {"notes": ["The remaining notes are on the crystal's structure and ground state.", "Its volume ends 5% smaller than in the measured structure from which it began. The calculation leaves out thermal and zero-point expansion."]}, "run_times": {"this_property": ["Our DFT code, r²SCAN+rVV10 single point with Bader charges (34 atoms, 120 k-points): 26 s on 16 vCPUs (AMD EPYC)."]}}